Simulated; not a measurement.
{"formula": "ScFe6Ge4", "space_group": "R-3m", "property": "vacancy", "of": {"defect": "Fe vacancy", "charge": 0}, "method": {"name": "r²SCAN supercell, relaxed in a fixed cell", "program": "dft", "known_error": "In 25 pure metals the vacancy's energy was 0.3 eV from the measured one on average and up to 1.1 eV off; no alloy or metallic compound was checked, and of magnetic compounds only two oxides, whose O vacancies were 0.3 and 0.9 eV too high."}, "notes": ["It is in an antiferromagnetic supercell of 88 atoms that repeats every 10.2 Å.", "In the compound the chemical potential of Fe is at most its element's, and wherever it is lower, the vacancy costs less by as much.", "The remaining notes are on the crystal's structure and ground state.", "r²SCAN can give a metal moments that are too large, or that the real one lacks, and can choose the wrong order."], "structure": {"cell": {"a": 5.095, "c": 19.977}, "sites": [["Sc", "3a", 0, 0, 0], ["Fe", "18h", 0.1623, 0.8377, 0.4368], ["Ge", "6c", 0, 0, 0.1306], ["Ge", "6c", 0, 0, 0.3329]], "relaxed_in": "r²SCAN", "starting_structure": "a calculated one from the Materials Cloud three-dimensional crystals database, as copied in the data set Massive Atomic Diversity"}, "values": {"formation_energy_with_its_atom_put_in_its_element_eV": 1.12, "the_same_with_no_atom_moved_eV": 1.27, "element_as": "ferromagnetic bcc Fe (space group Im-3m)", "change_of_net_moment_muB": 3.0}, "ground_state": {"method": "r²SCAN", "program": "dft", "energy_above_hull_meV_per_atom": 0, "magnetic_order": "antiferromagnetic"}, "notes_on_the_results": {"notes": ["Relaxing moves the nearest atoms: 6 Fe by 0.01 Å outwards on average; 5 Ge by 0.10 Å inwards on average.", "A learned potential (PET-OMat) gave DFT its first guess, and found no other low minimum by pushing the atoms around this vacancy."]}, "run_times": {"this_property": ["The learned potential PET-OMat, relaxations of a supercell with a vacancy (87 atoms, 1 defect position): 31 s on 16 vCPUs (AMD EPYC).", "r²SCAN relaxation in a fixed cell, 2 runs (16 k-points, spin-polarised, 4 steps): 2.8 min (87 atoms) and 9.5 min (88 atoms) on 16 vCPUs (Intel Xeon).", "r²SCAN single point, 3 runs (spin-polarised): from 71 s (87 atoms, 16 k-points) to 29 min (87 atoms, 196 k-points) on 16 vCPUs, summing to 32 min.", "r²SCAN single point (22 atoms, 64 k-points, spin-polarised): 47 s on 4 vCPUs (Intel Xeon).", "Together these used 12 vCPU-hours.", "Its runs, timed or not, include those on the perfect crystal, but not any shared ones behind its element's energy."]}}